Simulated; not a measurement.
{"property": "hyperfine couplings of a paramagnetic defect, as ESR and ENDOR would see them", "host": "β-Ga₂O₃", "formula": "Ga2O3", "defect": "C on a site of O next to an interstitial H", "symbol": "C_O–H_i", "charge": 0, "spin_S": "1/2", "lies_on": "site 1 of O's 3 kinds (3 Ga at a mean 1.91 Å in the crystal)", "method": "Every coupling is calculated by DFT, and not measured, in the plane-wave PAW program VASP 6.6.1 (a patched build), with the tensors as in Szász, Hornos, Marsman and Gali (Phys. Rev. B 88, 075202). Each is under its method's name: the screened hybrid HSE06; DD-PBE0, an unscreened hybrid with a share of 1/ε∞ = 0.265 of exact exchange (with ε∞ from r²SCAN in our DFT code); the meta-GGA r²SCAN; or the GGA PBEsol. With less exact exchange a trapped carrier tends to spread further. The cell has 170 sites, on r²SCAN's lattice from our DFT code, with the Γ point alone, a cutoff of 405 eV and the PAW files C, Ga_d_GW, H and O. The starting structure and the spin came from an earlier search over sites, shapes and spins, in r²SCAN and HSE06 in our DFT code. HSE06 relaxed it at that spin, aiming at forces under 0.05 eV/Å. Each method was then made self-consistent at that one structure and spin, from HSE06's orbitals. The contact term includes VASP's perturbative term for the core's polarisation at C and O, which VASP finds with a GGA's potential in every method. It leaves out the frozen core's polarisation at Ga. The calculation is scalar-relativistic, with no spin–orbit coupling, and so has no g shift and no orbital term. It has no vibrations either. Nuclear spins, moments and abundances are from EasySpin's table, after Stone (IAEA INDC(NDS)-0658 and 0650).", "lab_check": "For nuclei other than transition-metal guests' own, the method passed its check against 73 measured couplings of 45 centres: HSE06's median error in a coupling's size was 7%, with 65 within 30%. DD-PBE0's was 7%, r²SCAN's 10% and PBEsol's 19%. HSE06's median error in 16 measured quadrupole couplings' sizes was 8%, and 58 of 71 centres had the point group of their source's model. Signs weren't checked, and many of the measured values were read from abstracts or from others' tables. Another 8 measured centres have no finished calculation.", "known_error": "In tests in HSE06 on a few centres, the largest coupling of the atom with the most spin changed by up to 7% in a cell twice as large (5 centres, in SiC, AlN, Si₃N₄ and HfO₂), by up to 3% with a higher cutoff and finer grids (9 centres), and by under 1% when relaxed further (10). In the first two of those tests, weaker couplings changed by up to 11% and 6%. All of those were at the Γ point. For five more centres in smaller cells of InGaZnO₄, In₂O₃ and ZnO, three of them at a mean-value point, the higher cutoff and finer grids changed none by over 4%. In narrower gaps the spin reaches further, and the errors are larger: for Se⁺ in Si, in PBEsol, 512 sites on a mesh changed the nearest Si's coupling by about 20%, and a weaker one by over a factor of two. Each PAW file was tested on a few small radicals or free ions, against all-electron X2C in PySCF in the same functional, with the coupling's operator by our own code. Each isotope below has VASP's error in a for the worst test with s-like spin, and for the worst with pure p or d spin, whose a comes from polarisation alone, where there was such a test. Those errors are percentages of the all-electron HSE06 value, and a positive one lies on the side away from zero. With p or d spin, much of r²SCAN's and PBEsol's difference from HSE06 in a is this error in the core's treatment, so b and the atoms' spins compare the functionals more fairly. The field gradients weren't tested in that way. Quadrupole couplings of B, Zn, Ga, Ge and In may be somewhat off. Searching 61 defects again, with three times the random moves, found a lower state at 7 of their 183 stable charges (4%).", "definitions": "Couplings are for H = S·A·I, with the state's whole spin S, and include the sign of the isotope's magnetic moment. The isotropic part a is the contact term. The axial part b is half of the dipolar principal value of largest size, so an axial tensor has a + 2b along its axis and a − b across it. At g = 2, 28.0 MHz splits a line by 1 mT. Vzz is the electric field gradient's principal value of largest size, and η is |Vxx − Vyy|/|Vzz|. In the methods other than HSE06, b and Vzz are from the principal values whose axes lie nearest to HSE06's. An atom's spin is the net spin, in electrons, of all the space that is nearer to it than to any other atom, so a vacancy's is shared among its neighbours. The parts by angular momentum are those within its PAW sphere, which misses much of a diffuse orbital and can take in some of a neighbour's. Places are in Å from the defect's middle. They and the axes are in the Cartesian frame of the primitive cell below. A small v is a vacancy.", "notes": ["In the search this charge was never the lowest, at any Fermi level in the gap, so it would be seen only out of equilibrium, as after light or irradiation."], "structure_in_HSE06": {"in_words": "One C lies on a 3-fold site of O, with 1 H at 1.08 Å and 3 Ga at 1.91 to 2.09 Å. One H lies between the sites, with 1 C at 1.08 Å, 4 O at 2.22 to 2.60 Å and 5 Ga at 2.39 to 2.63 Å. Those two atoms are 1.08 Å apart.", "atoms_as_element_x_y_z_spin": ["C -0.54 0.00 0.05 0.62", "H 0.54 0.00 -0.05 0.05", "Ga -1.20 0.00 -1.74 0.00", "Ga -1.06 -1.52 1.38 0.05", "Ga -1.07 1.52 1.38 0.05", "O 1.78 1.53 -1.08 0.01", "O 1.78 -1.52 -1.08 0.01", "Ga 2.21 1.54 0.71 0.00", "Ga 2.21 -1.53 0.71 0.00", "O 0.87 1.53 2.02 0.03", "O 0.88 -1.53 2.02 0.03", "Ga 2.08 0.00 -2.26 0.00"]}, "spin_on_all_atoms_by_element": {"HSE06": {"C": 0.62, "Ga": 0.11, "H": 0.05, "O": 0.22}, "DD-PBE0": {"C": 0.62, "Ga": 0.11, "H": 0.05, "O": 0.21}, "r²SCAN": {"C": 0.61, "Ga": 0.1, "H": 0.05, "O": 0.24}, "PBEsol": {"C": 0.55, "Ga": 0.11, "H": 0.05, "O": 0.29}}, "isotopes": {"¹³C": {"I": "1/2", "γ/2π_MHz/T": 10.708, "natural_abundance_percent": 1.07, "tests_on_radicals": {"with s-like spin": {"all_electron_a_in_HSE06_MHz": 288, "VASP's_error_percent": {"HSE06": 1, "r²SCAN": 9, "PBEsol": 5}}, "with pure p spin": {"all_electron_a_in_HSE06_MHz": 83.2, "VASP's_error_percent": {"HSE06": 5, "r²SCAN": 40, "PBEsol": 19}}, "VASP's_error_in_b_in_HSE06_percent": 3}}, "¹H": {"I": "1/2", "γ/2π_MHz/T": 42.577, "natural_abundance_percent": 99.9885, "tests_on_radicals": {"with s-like spin": {"all_electron_a_in_HSE06_MHz": 1440, "VASP's_error_percent": {"HSE06": 0, "r²SCAN": 1, "PBEsol": 0}}}}, "⁶⁹Ga": {"I": "3/2", "γ/2π_MHz/T": 10.248, "Q_barn": 0.171, "natural_abundance_percent": 60.108, "tests_on_radicals": {"with s-like spin": {"all_electron_a_in_HSE06_MHz": 1783, "VASP's_error_percent": {"HSE06": -1, "r²SCAN": -3, "PBEsol": 0}}, "with pure p spin": {"all_electron_a_in_HSE06_MHz": -310, "VASP's_error_percent": {"HSE06": 22, "r²SCAN": 31, "PBEsol": 5}}, "VASP's_error_in_b_in_HSE06_percent": -2}}, "¹⁷O": {"I": "5/2", "γ/2π_MHz/T": -5.774, "Q_barn": -0.0256, "natural_abundance_percent": 0.038, "tests_on_radicals": {"with s-like spin": {"all_electron_a_in_HSE06_MHz": -275, "VASP's_error_percent": {"HSE06": 3, "r²SCAN": 15, "PBEsol": 6}}, "with pure p spin": {"all_electron_a_in_HSE06_MHz": -58.8, "VASP's_error_percent": {"HSE06": 5, "r²SCAN": 69, "PBEsol": 19}}, "VASP's_error_in_b_in_HSE06_percent": 2}}}, "about_the_shells": "No symmetry was imposed on the runs. The approximate point group has those of the crystal's operations that keep the nearby atoms within 0.07 Å (0.2 Å in a flexible network, if its bonds match), and the main spins and their couplings within 15%, in HSE06 or on a mesh if one was run. Spins and tensors are averaged over it, since the supercell and its k-point often have less symmetry than the defect. Where they split like nuclei by more than that, the group found is too low. A shell is the nuclei of one element that lie about as far from the defect's middle and whose principal values match within about 5% of the largest, by symmetry or by chance. Its values are their mean, and its place, neighbours and axis are those of one of them. Only the defect's own atoms, those with the most spin and the most strongly coupled are given, and none that lies nearly as close to the defect's image in the next cell. The values are for one frozen structure, whose spin can be gathered on fewer atoms than ESR finds. A real centre that hops or tunnels between like distortions shows their average, and one on another of the host's sites may differ.", "approximate_point_group": "Cs", "shells": [{"nucleus": "¹³C", "count": 1, "role": "the defect's own and the one with the most spin in HSE06", "place_Å": "-0.54 -0.01 0.05", "neighbours": "1 H at 1.08 Å and 3 Ga at 1.91 to 2.09 Å", "spin_on_each_atom": {"HSE06": 0.618, "DD-PBE0": 0.622, "r²SCAN": 0.607, "PBEsol": 0.553}, "spin_in_its_sphere_in_HSE06": {"s": 0.017, "p": 0.339}, "isotropic_a_MHz": {"HSE06": 39.6, "DD-PBE0": 39.4, "r²SCAN": 98.1, "PBEsol": 42.8}, "core's_part_of_a_in_HSE06_MHz": -68.9, "axial_b_MHz": {"HSE06": 60.8, "DD-PBE0": 61.0, "r²SCAN": 61.2, "PBEsol": 54.0}, "principal_values_in_HSE06_MHz": [161, -22.1, -20.3], "axis_of_b_in_HSE06": "0.00 1.00 0.00"}, {"nucleus": "¹H", "count": 1, "role": "the defect's own", "place_Å": "0.54 0.01 -0.05", "from_the_nearest_atom_with_the_most_spin_Å": 1.08, "neighbours": "1 C at 1.08 Å", "spin_on_each_atom": {"HSE06": 0.051, "DD-PBE0": 0.051, "r²SCAN": 0.046, "PBEsol": 0.045}, "spin_in_its_sphere_in_HSE06": {"s": -0.01, "p": 0.005}, "isotropic_a_MHz": {"HSE06": -41.6, "DD-PBE0": -41.9, "r²SCAN": -43.5, "PBEsol": -32.7}, "axial_b_MHz": {"HSE06": -15.4, "DD-PBE0": -15.5, "r²SCAN": -15.5, "PBEsol": -13.7}, "principal_values_in_HSE06_MHz": [-72.4, -40.3, -12.0]}, {"nucleus": "⁶⁹Ga", "count": 2, "place_Å": "-1.06 -1.52 1.38", "from_the_nearest_atom_with_the_most_spin_Å": 2.09, "neighbours": "5 O at 1.94 to 2.08 Å and 1 C at 2.09 Å", "spin_on_each_atom": {"HSE06": 0.054, "DD-PBE0": 0.054, "r²SCAN": 0.05, "PBEsol": 0.05}, "spin_in_its_sphere_in_HSE06": {"s": 0.011, "p": 0.029, "d": 0.018}, "isotropic_a_MHz": {"HSE06": 191, "DD-PBE0": 193, "r²SCAN": 156, "PBEsol": 171}, "axial_b_MHz": {"HSE06": 25.9, "DD-PBE0": 26.1, "r²SCAN": 24.8, "PBEsol": 23.3}, "principal_values_in_HSE06_MHz": [242, 165, 164], "axis_of_b_in_HSE06": "-0.26 -0.65 0.72", "quadrupole_coupling_eQVzz/h_MHz": {"HSE06": -9.98, "DD-PBE0": -10.0, "r²SCAN": -10.1, "PBEsol": -10.3}, "η_in_HSE06": 0.87}, {"nucleus": "⁶⁹Ga", "count": 1, "place_Å": "-1.20 0.00 -1.74", "from_the_nearest_atom_with_the_most_spin_Å": 1.91, "neighbours": "3 O at 1.84 to 1.88 Å and 1 C at 1.91 Å", "spin_on_each_atom": {"HSE06": 0.003, "DD-PBE0": 0.003, "r²SCAN": 0.001, "PBEsol": 0.004}, "spin_in_its_sphere_in_HSE06": {"s": -0.008, "p": -0.006, "d": 0.01}, "isotropic_a_MHz": {"HSE06": -147, "DD-PBE0": -148, "r²SCAN": -150, "PBEsol": -132}, "axial_b_MHz": {"HSE06": 3.31, "DD-PBE0": 3.34, "r²SCAN": 3.53, "PBEsol": 2.95}, "principal_values_in_HSE06_MHz": [-153, -149, -141], "axis_of_b_in_HSE06": "0.00 1.00 0.00", "quadrupole_coupling_eQVzz/h_MHz": {"HSE06": -37.5, "DD-PBE0": -37.7, "r²SCAN": -37.2, "PBEsol": -36.0}, "η_in_HSE06": 0.41}, {"nucleus": "¹⁷O", "count": 2, "place_Å": "-0.71 -3.03 0.16", "from_the_nearest_atom_with_the_most_spin_Å": 3.03, "neighbours": "3 Ga at 1.83 to 1.97 Å", "spin_on_each_atom": {"HSE06": 0.044, "DD-PBE0": 0.044, "r²SCAN": 0.047, "PBEsol": 0.051}, "spin_in_its_sphere_in_HSE06": {"s": 0.003, "p": 0.036}, "isotropic_a_MHz": {"HSE06": -20.0, "DD-PBE0": -20.3, "r²SCAN": -20.9, "PBEsol": -16.2}, "core's_part_of_a_in_HSE06_MHz": 5.81, "axial_b_MHz": {"HSE06": -7.3, "DD-PBE0": -7.26, "r²SCAN": -7.76, "PBEsol": -7.9}, "principal_values_in_HSE06_MHz": [-34.7, -12.8, -12.7], "axis_of_b_in_HSE06": "0.00 0.99 0.11", "quadrupole_coupling_eQVzz/h_MHz": {"HSE06": 5.52, "DD-PBE0": 5.5, "r²SCAN": 5.37, "PBEsol": 5.47}, "η_in_HSE06": 0.34}, {"nucleus": "¹⁷O", "count": 2, "place_Å": "0.88 -1.53 2.02", "from_the_nearest_atom_with_the_most_spin_Å": 2.87, "neighbours": "4 Ga at 1.87 to 2.09 Å", "spin_on_each_atom": {"HSE06": 0.026, "DD-PBE0": 0.026, "r²SCAN": 0.029, "PBEsol": 0.033}, "spin_in_its_sphere_in_HSE06": {"s": 0.001, "p": 0.023}, "isotropic_a_MHz": {"HSE06": -8.78, "DD-PBE0": -8.91, "r²SCAN": -9.22, "PBEsol": -6.46}, "core's_part_of_a_in_HSE06_MHz": 3.87, "axial_b_MHz": {"HSE06": -4.9, "DD-PBE0": -4.86, "r²SCAN": -5.25, "PBEsol": -5.56}, "principal_values_in_HSE06_MHz": [-18.6, -3.9, -3.87], "axis_of_b_in_HSE06": "0.67 -0.25 0.70", "quadrupole_coupling_eQVzz/h_MHz": {"HSE06": -2.58, "DD-PBE0": -2.58, "r²SCAN": -2.48, "PBEsol": -2.5}, "η_in_HSE06": 0.09}, {"nucleus": "¹⁷O", "count": 2, "place_Å": "-2.96 -1.51 0.98", "from_the_nearest_atom_with_the_most_spin_Å": 3.0, "neighbours": "3 Ga at 1.84 to 1.94 Å", "spin_on_each_atom": {"HSE06": 0.014, "DD-PBE0": 0.014, "r²SCAN": 0.015, "PBEsol": 0.018}, "spin_in_its_sphere_in_HSE06": {"s": 0.001, "p": 0.011}, "isotropic_a_MHz": {"HSE06": -7.05, "DD-PBE0": -7.13, "r²SCAN": -7.12, "PBEsol": -6.39}, "core's_part_of_a_in_HSE06_MHz": 1.91, "axial_b_MHz": {"HSE06": -2.7, "DD-PBE0": -2.68, "r²SCAN": -2.9, "PBEsol": -3.08}, "principal_values_in_HSE06_MHz": [-12.5, -4.4, -4.32], "axis_of_b_in_HSE06": "0.90 0.26 -0.34", "quadrupole_coupling_eQVzz/h_MHz": {"HSE06": 6.73, "DD-PBE0": 6.71, "r²SCAN": 6.57, "PBEsol": 6.64}, "η_in_HSE06": 0.06}, {"nucleus": "⁶⁹Ga", "count": 2, "place_Å": "-1.16 -3.02 -1.62", "from_the_nearest_atom_with_the_most_spin_Å": 3.51, "neighbours": "4 O at 1.83 to 1.87 Å", "spin_on_each_atom": {"HSE06": -0.001, "DD-PBE0": -0.001, "r²SCAN": -0.001, "PBEsol": 0.0}, "spin_in_its_sphere_in_HSE06": {"p": -0.001}, "isotropic_a_MHz": {"HSE06": -7.62, "DD-PBE0": -7.55, "r²SCAN": -8.42, "PBEsol": -7.77}, "axial_b_MHz": {"HSE06": 0.3, "DD-PBE0": 0.3, "r²SCAN": 0.32, "PBEsol": 0.32}, "principal_values_in_HSE06_MHz": [-7.95, -7.89, -7.03], "axis_of_b_in_HSE06": "-0.03 0.92 0.40", "quadrupole_coupling_eQVzz/h_MHz": {"HSE06": 13.6, "DD-PBE0": 13.6, "r²SCAN": 13.3, "PBEsol": 13.3}, "η_in_HSE06": 0.97}], "agreement_between_methods": {"about": "Each is against HSE06. The overlap is 1 − Σ|s − s′|/Σ(|s| + |s′|) over all atoms, and is 1 where their spins are the same. The counts and the mean are over the shells above that have a principal value of 5 MHz or more in HSE06, and the mean is of the changes' sizes, in the principal value whose axis lies nearest to that of HSE06's largest. DD-PBE0 has nearly HSE06's share of exact exchange in this host, so their agreement is little test.", "DD-PBE0": {"overlap_of_the_atoms'_spins": 1.0, "shells_with_the_same_sign_of_a": "8 of 8", "same_strongest_shell": true, "mean_change_in_the_largest_principal_value_percent": 1}, "r²SCAN": {"overlap_of_the_atoms'_spins": 0.97, "shells_with_the_same_sign_of_a": "8 of 8", "same_strongest_shell": false, "mean_change_in_the_largest_principal_value_percent": 10}, "PBEsol": {"overlap_of_the_atoms'_spins": 0.92, "shells_with_the_same_sign_of_a": "8 of 8", "same_strongest_shell": true, "mean_change_in_the_largest_principal_value_percent": 7}}, "host_crystal": {"space_group": "C2/m", "primitive_cell_Å": ["0.0000 3.0398 0.0000", "-1.3888 0.0000 5.6410", "6.1283 -1.5199 0.0022"], "supercell_matrix": [[-2, -2, -1], [-4, 1, 0], [1, -1, -2]], "nearest_image_Å": 12.6}, "run_times": ["a rough start in PBEsol or PBEsol+U, an HSE06 relaxation, and the couplings in HSE06 and then in the three other methods, in VASP (171 atoms): 6,824 s on 32 vCPUs (AMD EPYC)."]}